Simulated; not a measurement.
{"material": "amorphous SiO₂/largely crystalline HfO₂ with an oxide layer of 50% Dy and 50% Ga", "family": "dipole layers between amorphous silica and largely crystalline hafnia", "design": {"dopant": "Ga", "codopant": "Dy", "share": 50}, "added_cations_1e14_per_cm2": {"Dy": 3.63, "Ga": 3.63}, "method": "Learned potentials made this structure. NEP89 quenched the two films, and PET-MAD relaxed them, and then, with every mass set to 25 u, melted the middle of the stack at 5000 K, held it at 3200 K for 4.5 ps, cooled it to 1400 K in 9 ps and then to 100 K, and relaxed it. r²SCAN in our DFT code at 500 eV (PAW, Γ point, dipole correction) then relaxed it for up to 12 steps, towards 0.12 eV/Å. Atoms tagged 0 stayed where the potentials put them, and those tagged 2 moved as one body. The undoped stacks' and crystalline oxides' values were calculated beforehand in our DFT code, with the same PAW files. A threshold shift is the vacuum step of a blank, which is the same stack with a layer of HfO₂, less this stack's. The learned potential is poor for open 4f shells, so it melted Y in place of Dy, and only the DFT relaxation tells the two apart. There Dy is trivalent, with its 4f electrons held in the core, so their levels are left out of the gap.", "check_against_measurements": "This method missed its check: for six elements, differences between mean shifts were 0.32 V off, where 0.25 was allowed and predicting no change gives 0.44. That supports a large change's direction, and not its size. The other quantities are unchecked. Measured with Dy alone, in other stacks: about −0.25 V from a 1 nm cap, of which an unknown share reached the interface (Van Elshocht et al., Journal of Vacuum Science and Technology B 27, 209, 2009). No measured shift was compared for Ga.", "limits": "There is no silicon channel, gate metal or fixed charge, and the layer was put at the interface by hand. The potentials have no explicit long-range electrostatics. PET-MAD's energies favour large dipoles more than r²SCAN's do, so it probably exaggerates differences between layers. The slab's free faces can set its gap. The melt's height is fixed by an assumed volume for each oxide, which the added thickness mostly repeats.", "note": "This is one small glass. Its step scatters from glass to glass by 0.6 to 1.2 V, depending on the layer, so only the mean of many is a prediction. A state's shares are as our DFT code divides it among the atoms, and another division would give other shares.", "caution": "Some of these results are doubtful; see the notes after them.", "zero_of_the_shifts": "The blank only adds HfO₂ to HfO₂, which should shift nothing, yet its vacuum step lies 0.26 ± 0.05 V from that of the stack with no layer, for an unknown cause. So the zero of these shifts is unsure by about that much, and those from the blank were mostly more negative than the measured ones. This layer's mean shift is negative from the blank and positive from the stack with no layer, so the calculation doesn't show which way it moves a threshold.", "threshold_shift_of_all_cells_V": {"mean": -0.204, "standard_error": 0.069, "cells": 127, "mean_from_the_stack_with_no_layer": 0.061}, "r2SCAN": {"vacuum_step_hafnia_less_silica_eV": -0.986, "slab_gap_eV": 4.282, "highest_filled_state_shares": {"O": 0.95, "Si": 0.0, "Hf": 0.05, "Dy": 0.01, "Ga": 0.0}, "lowest_empty_state_shares": {"O": 0.53, "Si": 0.03, "Hf": 0.3, "Dy": 0.07, "Ga": 0.08}, "threshold_shift_V": -0.309, "largest_force_left_eV_per_angstrom": 0.064, "dopants": {"Dy": {"effective_coordination_number": 5.07, "oxygen_bond_angstrom": 2.261, "share_of_its_oxygens_on_Si": 0.47, "share_of_its_oxygens_on_Hf": 0.53}, "Ga": {"effective_coordination_number": 4.53, "oxygen_bond_angstrom": 1.897, "share_of_its_oxygens_on_Si": 0.25, "share_of_its_oxygens_on_Hf": 0.69}}, "Si_O_Si_bridges": 42, "oxygens_on_one_Si": 12, "O_O_bonds": 0}, "structure_from_the_learned_potentials": {"cell_angstrom": [10.5, 10.5, 29.0], "elements": "O O Si O O O O Si O O O Si O O O Si O Si Si O O O O O O O Si O Si Si O O O Si O O Si O Si O Si O O O O Si O O Si O Si O O O O Si O O Si O O Si Si O O Si Si O Si Si O O O O Hf O O O O O O O O O Hf Hf O Hf Hf O O Hf O Hf O O O Hf O Hf Hf O O O O O O Hf Hf O O O Hf Hf O O Hf O Hf O O Hf O O O Hf O O O O Hf Hf O Hf O O O Hf O O O O Hf Hf Dy O O Ga O O O Ga O Dy O Ga O Ga Dy O O O Dy O", "tags": "10001001100001100100101100100110101011111001100111110011100001001111001122121112221222121112211211212121222122111212121122221221111222112111212111111111111111111111", "positions_angstrom": [[6.445, 9.118, 10.034], [10.329, 9.98, 5.568], [3.38, 1.358, 6.271], [6.757, 5.049, 8.465], [0.585, 9.085, 10.133], [6.169, 8.656, 5.767], [4.841, 9.188, 7.95], [3.83, 7.3, 10.936], [6.282, 8.944, 15.928], [3.032, 5.545, 5.342], [8.821, 7.913, 5.644], [7.364, 7.682, 6.311], [7.902, 3.769, 6.496], [8.103, 7.141, 10.239], [3.046, 2.261, 10.523], [0.332, 0.782, 6.386], [10.494, 8.426, 7.676], [4.062, 2.076, 9.331], [10.331, 9.633, 8.765], [9.469, 2.91, 8.492], [8.954, 4.653, 10.453], [4.723, 3.605, 9.092], [4.446, 6.176, 9.843], [5.046, 0.79, 9.706], [10.488, 4.592, 6.788], [1.016, 7.548, 5.377], [10.111, 3.667, 9.829], [3.54, 8.05, 6.005], [9.413, 3.357, 6.931], [1.856, 7.736, 15.804], [8.156, 3.988, 15.172], [0.295, 0.471, 7.989], [0.195, 2.798, 11.014], [10.304, 8.426, 6.046], [4.671, 7.13, 12.339], [1.853, 0.997, 5.95], [1.017, 8.247, 11.472], [3.475, 7.497, 15.491], [1.307, 10.128, 13.85], [3.135, 2.049, 16.011], [8.975, 9.787, 14.717], [9.912, 2.078, 6.064], [6.963, 6.157, 6.007], [6.39, 4.977, 10.974], [0.809, 4.657, 9.257], [3.625, 4.202, 6.109], [1.872, 6.428, 7.508], [10.312, 7.478, 12.35], [7.725, 8.445, 9.357], [3.968, 8.836, 10.378], [5.497, 4.948, 9.532], [9.546, 8.932, 15.926], [3.558, 1.579, 7.878], [3.666, 2.724, 5.419], [1.72, 9.2, 15.094], [5.033, 9.68, 9.484], [1.672, 9.336, 12.485], [4.324, 0.111, 5.804], [2.386, 6.914, 6.024], [5.187, 4.408, 6.476], [7.48, 7.823, 7.91], [9.032, 7.17, 13.366], [4.714, 9.126, 6.348], [2.556, 3.998, 7.332], [5.788, 6.214, 14.825], [7.927, 5.729, 10.985], [3.638, 1.558, 14.568], [7.965, 0.521, 15.085], [6.7, 4.818, 6.853], [1.29, 4.928, 7.744], [8.023, 6.136, 12.556], [8.788, 9.659, 9.253], [6.423, 5.727, 23.593], [1.173, 8.481, 21.833], [2.829, 3.395, 17.478], [1.165, 5.753, 21.641], [8.314, 8.627, 13.677], [0.675, 10.321, 17.803], [5.857, 4.83, 17.064], [4.677, 8.483, 21.821], [4.676, 0.508, 21.636], [6.423, 0.477, 23.589], [6.521, 7.22, 19.712], [2.921, 5.728, 23.587], [9.926, 9.601, 22.13], [8.171, 1.764, 23.226], [3.01, 7.296, 19.981], [8.172, 7.013, 23.223], [1.05, 0.626, 19.518], [3.351, 4.767, 15.861], [2.228, 1.003, 13.754], [4.673, 1.766, 23.22], [4.672, 3.231, 21.83], [4.748, 0.663, 19.51], [6.488, 4.597, 19.827], [9.923, 8.166, 23.658], [1.487, 2.45, 18.626], [8.171, 0.702, 19.569], [6.421, 8.168, 23.645], [4.595, 6.319, 19.594], [4.673, 7.018, 23.214], [9.966, 2.678, 16.321], [6.421, 2.918, 23.654], [1.269, 7.658, 17.306], [1.169, 3.229, 21.83], [9.92, 5.724, 23.593], [8.179, 8.478, 21.832], [9.916, 8.846, 17.885], [9.918, 4.348, 22.123], [9.92, 2.916, 23.65], [4.832, 7.241, 17.767], [9.886, 4.648, 19.919], [8.2, 6.033, 19.389], [2.919, 4.349, 22.123], [6.341, 9.811, 19.973], [2.926, 8.167, 23.644], [10.23, 4.541, 15.54], [9.926, 0.475, 23.602], [10.009, 3.27, 18.405], [0.874, 4.607, 17.296], [2.92, 2.917, 23.65], [2.926, 9.6, 22.119], [8.178, 0.502, 21.645], [4.674, 5.753, 21.637], [8.56, 4.796, 17.674], [1.171, 1.764, 23.222], [2.927, 0.476, 23.587], [9.903, 9.82, 19.989], [3.272, 4.912, 18.871], [5.144, 10.279, 17.761], [6.315, 3.204, 18.315], [6.423, 4.349, 22.124], [8.169, 3.224, 21.83], [1.17, 7.015, 23.222], [9.867, 1.848, 19.846], [6.444, 1.827, 19.831], [8.17, 5.752, 21.641], [7.445, 5.704, 16.111], [4.39, 2.469, 18.488], [2.922, 10.385, 19.922], [1.168, 0.506, 21.641], [9.814, 7.236, 19.195], [6.429, 9.6, 22.119], [6.399, 8.606, 18.132], [5.137, 4.862, 13.085], [10.235, 10.479, 13.898], [2.198, 7.174, 11.117], [5.918, 0.291, 16.087], [0.924, 3.912, 14.135], [3.067, 4.925, 12.73], [4.619, 0.222, 14.667], [8.168, 2.208, 15.97], [8.175, 2.247, 18.07], [5.067, 8.41, 14.266], [7.769, 7.157, 17.48], [2.308, 5.148, 14.359], [9.109, 6.328, 14.791], [4.522, 6.099, 16.368], [1.302, 6.246, 19.215], [1.193, 6.466, 14.981], [6.32, 2.059, 16.398], [8.098, 9.846, 18.056], [1.98, 2.879, 12.212], [4.183, 2.73, 13.594]]}, "structure_after_r2SCAN": {"cell_angstrom": [10.5, 10.5, 29.0], "elements": "O O Si O O O O Si O O O Si O O O Si O Si Si O O O O O O O Si O Si Si O O O Si O O Si O Si O Si O O O O Si O O Si O Si O O O O Si O O Si O O Si Si O O Si Si O Si Si O O O O Hf O O O O O O O O O Hf Hf O Hf Hf O O Hf O Hf O O O Hf O Hf Hf O O O O O O Hf Hf O O O Hf Hf O O Hf O Hf O O Hf O O O Hf O O O O Hf Hf O Hf O O O Hf O O O O Hf Hf Dy O O Ga O O O Ga O Dy O Ga O Ga Dy O O O Dy O", "tags": "10001001100001100100101100100110101011111001100111110011100001001111001122121112221222121112211211212121222122111212121122221221111222112111212111111111111111111111", "positions_angstrom": [[6.455, 9.112, 10.032], [10.329, 9.98, 5.568], [3.38, 1.358, 6.271], [6.757, 5.049, 8.465], [0.653, 9.132, 10.075], [6.169, 8.656, 5.767], [4.841, 9.188, 7.95], [3.868, 7.295, 10.823], [6.518, 9.015, 15.568], [3.032, 5.545, 5.342], [8.821, 7.913, 5.644], [7.364, 7.682, 6.311], [7.902, 3.769, 6.496], [8.153, 7.143, 10.182], [3.032, 2.186, 10.445], [0.332, 0.782, 6.386], [10.494, 8.426, 7.676], [4.096, 2.064, 9.31], [10.331, 9.633, 8.765], [9.469, 2.91, 8.492], [8.952, 4.645, 10.428], [4.723, 3.605, 9.092], [4.484, 6.216, 9.698], [5.11, 0.803, 9.671], [10.488, 4.592, 6.788], [1.016, 7.548, 5.377], [10.106, 3.663, 9.816], [3.54, 8.05, 6.005], [9.413, 3.357, 6.931], [2.051, 7.901, 15.51], [8.29, 4.104, 14.822], [0.295, 0.471, 7.989], [0.176, 2.768, 10.978], [10.304, 8.426, 6.046], [4.73, 7.12, 12.19], [1.853, 0.997, 5.95], [1.117, 8.242, 11.351], [3.65, 7.63, 15.185], [1.481, 10.222, 13.621], [3.337, 2.111, 15.678], [9.146, 9.88, 14.394], [9.912, 2.078, 6.064], [6.963, 6.157, 6.007], [6.4, 4.999, 10.932], [0.812, 4.652, 9.255], [3.625, 4.202, 6.109], [1.872, 6.428, 7.508], [10.405, 7.463, 12.16], [7.738, 8.454, 9.348], [3.973, 8.863, 10.34], [5.497, 4.953, 9.504], [9.743, 9.014, 15.578], [3.558, 1.579, 7.878], [3.666, 2.724, 5.419], [1.924, 9.415, 14.929], [5.056, 9.694, 9.47], [1.845, 9.282, 12.36], [4.324, 0.111, 5.804], [2.386, 6.914, 6.024], [5.187, 4.408, 6.476], [7.48, 7.823, 7.91], [9.128, 7.252, 13.168], [4.714, 9.126, 6.348], [2.556, 3.998, 7.332], [5.944, 6.326, 14.564], [7.937, 5.742, 10.927], [3.842, 1.597, 14.25], [8.13, 0.614, 14.751], [6.7, 4.818, 6.853], [1.29, 4.928, 7.744], [8.063, 6.193, 12.474], [8.796, 9.667, 9.255], [6.651, 5.774, 23.175], [1.401, 8.528, 21.414], [3.029, 3.498, 17.089], [1.393, 5.801, 21.223], [8.451, 8.737, 13.372], [0.887, 10.404, 17.399], [5.973, 4.922, 16.766], [4.905, 8.53, 21.402], [4.904, 0.555, 21.218], [6.652, 0.524, 23.17], [6.728, 7.299, 19.349], [3.149, 5.776, 23.169], [10.154, 9.648, 21.712], [8.4, 1.811, 22.807], [3.22, 7.361, 19.618], [8.4, 7.06, 22.804], [1.283, 0.703, 19.101], [3.532, 4.878, 15.409], [2.404, 1.084, 13.462], [4.901, 1.813, 22.801], [4.9, 3.279, 21.412], [4.956, 0.748, 19.099], [6.718, 4.66, 19.447], [10.151, 8.213, 23.239], [1.696, 2.532, 18.219], [8.38, 0.78, 19.167], [6.649, 8.216, 23.226], [4.807, 6.408, 19.206], [4.901, 7.065, 22.796], [10.145, 2.79, 15.935], [6.649, 2.965, 23.236], [1.469, 7.74, 17.003], [1.397, 3.276, 21.411], [10.148, 5.771, 23.175], [8.407, 8.525, 21.414], [10.131, 8.92, 17.545], [10.146, 4.395, 21.704], [10.148, 2.963, 23.232], [5.024, 7.377, 17.407], [10.114, 4.716, 19.525], [8.401, 6.111, 19.024], [3.148, 4.396, 21.704], [6.555, 9.888, 19.564], [3.154, 8.215, 23.226], [10.366, 4.688, 15.258], [10.154, 0.523, 23.184], [10.213, 3.334, 18.036], [1.068, 4.714, 16.949], [3.149, 2.964, 23.232], [3.154, 9.648, 21.701], [8.407, 0.549, 21.226], [4.902, 5.8, 21.219], [8.735, 4.86, 17.309], [1.399, 1.812, 22.804], [3.156, 0.524, 23.168], [10.135, 9.887, 19.572], [3.485, 5.018, 18.444], [5.395, 10.402, 17.355], [6.513, 3.274, 17.942], [6.651, 4.396, 21.706], [8.398, 3.272, 21.412], [1.398, 7.062, 22.803], [10.087, 1.91, 19.455], [6.654, 1.902, 19.44], [8.398, 5.799, 21.223], [7.575, 5.79, 15.794], [4.578, 2.566, 18.124], [3.145, 10.449, 19.499], [1.397, 0.553, 21.223], [10.012, 7.306, 18.849], [6.658, 9.648, 21.701], [6.615, 8.697, 17.749], [5.223, 4.826, 12.994], [10.41, 10.585, 13.592], [2.242, 7.136, 10.954], [6.188, 0.377, 15.69], [1.033, 4.122, 13.829], [3.189, 4.927, 12.412], [4.824, 0.275, 14.315], [8.348, 2.33, 15.589], [8.38, 2.312, 17.679], [5.236, 8.499, 13.947], [7.968, 7.231, 17.136], [2.405, 5.378, 13.978], [9.272, 6.459, 14.596], [4.662, 6.202, 16.049], [1.498, 6.306, 18.86], [1.352, 6.712, 14.611], [6.5, 2.181, 16.001], [8.317, 9.928, 17.666], [2.003, 2.954, 12.073], [4.414, 2.767, 13.306]]}, "notes_on_the_results": {"known_limit": "Where our DFT code holds a lanthanide's 4f shell in the core, it uses pslibrary's PAW files with an added f projector. That projector was set by agreement with VASP, so a repeat in VASP isn't wholly independent. "}, "run_times": ["melt and quench of 2 cells with the learned potential PET-MAD, 64 runs (164 atoms): 2,379 to 7,115 s each on 4 vCPUs (AMD EPYC, Intel Xeon).", "r²SCAN relaxation in our DFT code, 128 runs (164 atoms): 133 to 1,207 s each on 16 vCPUs (AMD EPYC, Intel Xeon).", "HSE06 single point in our DFT code, 4 runs (164 atoms): 446 to 975 s each on 16 vCPUs (AMD EPYC, Intel Xeon)."]}